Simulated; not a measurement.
{"formula": "Y3CuGeSe7", "space_group": "P6_3", "property": "point defect", "of": {"defect": "F on Se's site", "site": ["Se", "6c", 0.1064, 0.2615, 0.4491]}, "method": {"name": "HSE06 supercell at one k-point, with the atoms held where r²SCAN left them after a search in PBEsol, and corrected for its size", "program": "VASP 6.6.1, with our DFT code for the band gap and the permittivities, and pydefect 0.10.1 for the correction"}, "notes": ["Only the nearest neighbours are listed, so longer bonds may be left out.", "The remaining notes are on the crystal's structure and ground state.", "r²SCAN puts Cu's and Ag's filled d levels too high, so such a compound's gap is typically 0.6 to 1.1 eV too narrow, and can close."], "structure": {"cell": {"a": 10.267, "c": 6.18}, "sites": [["Y", "6c", 0.1406, 0.3573, 0], ["Cu", "2a", 0, 0, 0.4282], ["Ge", "2b", "1/3", "2/3", 0.5832], ["Se", "2b", "1/3", "2/3", 0.2038], ["Se", "6c", 0.0938, 0.5724, 0.7456], ["Se", "6c", 0.1064, 0.2615, 0.4491]], "relaxed_in": "r²SCAN", "starting_structure": "a calculated one from the Materials Project"}, "values": {"host_band_gap_eV": 2.06, "stable_charges": [1, -1], "transition_levels": [{"charges": "+1/-1", "above_valence_band_eV": 1.75, "below_conduction_band_eV": 0.31}]}, "ground_state": {"method": "r²SCAN", "program": "our DFT code", "energy_above_hull_meV_per_atom": 9, "magnetic_order": "none"}, "notes_on_the_results": {"notes": ["Charges from +1 to −1 were calculated, in a supercell of 48 atoms whose images lie 10.3 Å apart. There, at one mean-value k-point, away from Γ, VASP relaxed 13 defect structures with PBEsol, and then, with r²SCAN, the best at each charge that the defect held. A relaxation stops, often at its first step in the second functional, once it is predicted to gain under 4 meV more in the first or 8 meV in the second, and that gain is counted. One that runs out of steps may have up to 50 meV left. The size correction (after Kumagai and Oba) uses a static permittivity of 16.2 to 16.9 by axis. Of three sites it is on the one that is lowest at a charge of +1, by 0.31 and 0.64 eV in PBEsol. Its other charges were started only there, and on another site its levels may differ.", "VASP then ran HSE06 on three of the defect's structures and on the perfect cell, with the atoms held. Those are the states that were stable in r²SCAN or might become so, and the hybrid hasn't tested any other charge. The valence-band top is the perfect cell's highest level, moved by r²SCAN's step from its k-point to the true top, and the gap of 2.1 eV is HSE06's by our DFT code.", "As the Fermi level rises through the gap, the defect's charge goes from +1 to −1. (+1/−1) lies 1.75 eV above the valence-band top and 0.31 eV below the conduction-band bottom. It takes more than one electron at once (negative U), and there the charge 0 lies 0.11 eV higher.", "Counting from the valence-band top, the study from r²SCAN's energies, in the same gap, has (+1/−1) at 1.71 eV. Not all of that study's levels are settled.", "At a charge of +1, it has 2 Y at 2.21 Å, where Se had 1 Cu at 2.34 Å and 3 Y at 2.85 to 2.92 Å (of which 1 Y is now 4.05 Å away and 1 Cu is now 3.55 Å away), and lies 1.0 Å off the site, and one Cu atom has moved 1.4 Å away from the defect's site. At a charge of −1, it has 2 Y at 2.20 Å, where Se had 1 Cu at 2.34 Å and 3 Y at 2.85 to 2.92 Å (of which 1 Y is now 4.15 Å away and 1 Cu is now 3.57 Å away), and lies 1.1 Å off the site, and one Cu atom has moved 1.4 Å away from the defect's site."], "on_the_method": {"known_error": "Twenty donors' levels were 0.13 eV from measured ones on average, but the eight deeper than 0.1 eV were 0.3 off and the worst 1.2."}}, "run_times": {"this_property": ["Our DFT code, r²SCAN single point (24 atoms, 36 k-points): 33 s on 4 vCPUs (AMD EPYC).", "Our DFT code, HSE06 single point with band energies (24 atoms, 45 k-points, bands at 2 k-points): 3.8 min on 32 vCPUs (AMD EPYC).", "Our DFT code, r²SCAN single point with band energies (24 atoms, 45 k-points, bands at 4 k-points): 33 s on 4 vCPUs (AMD EPYC).", "Our DFT code, r²SCAN DFPT Γ-point phonons, permittivity and Born charges with their ground state (24 atoms, 45 k-points, further k-points of its own for the field's response): 3.3 min on 16 vCPUs (AMD EPYC).", "pydefect, finite-size charge corrections, 15 runs: 2 s each on 4 vCPUs, summing to 30 s.", "Its runs, timed or not, include those on the perfect crystal, and the semilocal search for the defect's structures."]}}